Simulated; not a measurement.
{"formula": "PtS2", "space_group": "P2_1/c", "property": "spin–orbit splittings at the band edges", "method": {"name": "r²SCAN with spin–orbit coupling", "program": "dft", "known_error": "In our tests on 11 semiconductors with no atom heavier than tellurium, r²SCAN's split-off energies were typically 5% under the measured ones (in Carrier and Wei, arXiv:cond-mat/0403409), while its gaps are usually too narrow, and its spin splittings have had only one test against measurement (Sakano et al., arXiv:1205.3005)."}, "notes": ["The bands, and so the gap, were made self-consistent with spin–orbit coupling, with no atom moved.", "The crystal has an inversion, which with time reversal keeps every level twofold, so no band's spins are split.", "Coordinates of k are in the reciprocal axes of the conventional cell.", "The remaining notes are on the crystal's structure and ground state.", "The gap in r²SCAN+rVV10 is typically 20 to 30% too narrow, by our tests."], "values": {"r²SCAN_gap_without_the_coupling_eV": 1.66, "r²SCAN_gap_with_the_coupling_eV": 1.63, "valence_top_at": "zone-boundary point k = (0.5, 0.5, 0)", "conduction_bottom_at": "near k = (0.24, 0.3, 0.42)", "valence_spin_splitting_meV": 0, "valence_spin_splitting_coefficient_α_eV_Å": 0, "conduction_spin_splitting_meV": 0, "conduction_spin_splitting_coefficient_α_eV_Å": 0}, "measured": ["Measured on PtS2 (P-3m1): band gap 0.95 eV (layer-type structure).", "Measured on PtS2 (P-3m1): band gap 0.95 eV."], "structure": {"cell": {"a": 3.998, "b": 5.418, "c": 5.529, "beta": 102.62}, "sites": [["Pt", "2a", 0, 0, 0], ["S", "4e", 0.1643, 0.1062, 0.639]], "relaxed_in": "r²SCAN+rVV10", "starting_structure": "a calculated one from the Alexandria database"}, "ground_state": {"method": "r²SCAN+rVV10", "program": "dft", "energy_above_hull_meV_per_atom": 65, "magnetic_order": "none"}, "notes_on_the_results": {"notes": ["Without the coupling, neither edge is a threefold level that lies clear of the other bands, so no split-off energy is given.", "The remaining notes are on the crystal's structure and ground state.", "The crystal lies 65 meV per atom above another structure of this formula, a measured one (COD 1541044) in space group P-3m1."]}, "run_times": {"this_property": ["r²SCAN single point, 2 runs (6 atoms): 3 s (72 k-points) and 10 s (320 k-points) on 4 vCPUs (AMD EPYC).", "r²SCAN single point with band energies, 3 runs (6 atoms, 72 k-points): from 3 s (bands at 15 k-points) to 9 s (bands at 172 k-points) on 4 vCPUs (AMD EPYC), summing to 19 s.", "r²SCAN+SOC single point with band energies (6 atoms, 72 k-points, with a search for the band edges over many further k-points): 7 s on 16 vCPUs (AMD EPYC).", "Together these used 4.0 vCPU-minutes."]}}